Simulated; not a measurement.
{"formula": "KGaPu2Cl8", "space_group": "P2/m", "property": "electric field gradients and quadrupole couplings", "method": {"name": "r²SCAN+U (U = 1 eV on Pu)", "program": "dft", "known_error": "In our tests on 74 crystals, none a known magnet or with a U, 83 quadrupole couplings lay typically 10% from the measured ones, but small ones can be far off, and in four salts with nearly degenerate d orbitals Fe's Mössbauer splittings were mostly 1.6 to 3 times too large."}, "notes": ["The gradients are for atoms at rest. Vzz is the tensor's principal value of largest size. A coupling is the size of eQVzz/h, for the isotope's tabulated quadrupole moment Q (Stone, IAEA, INDC(NDS)-0833, 2021). A site's number counts its element's sites in the structure's order.", "Spin–orbit coupling is left out, which can move the gradients at and beside Pu. In our tests it moved some heavy elements' by next to nothing, and Bi's in Bi₂Se₃ by over half.", "The gradients are those of the magnetic state, whose order, uneven filling of the orbitals or slight distortion can give a site a gradient or an asymmetry that the structure's symmetry forbids. Where it makes a site's atoms differ, the largest is given. An NQR line leaves out the hyperfine field of that order, which would split it.", "The remaining notes are on the crystal's structure and ground state.", "With spin–orbit coupling a gap in r²SCAN+U is usually too narrow, so it needn't be nearer the real one than the gap without.", "r²SCAN+U can choose the wrong magnetic order, or give one to a crystal that really has none."], "caution": "Some of these results are doubtful; see the notes after them.", "values": {"sites": {"K": {"Vzz_1e21_V_per_m2": 1.48, "asymmetry": 0.07, "isotope": "39K", "quadrupole_coupling_size_MHz": 2.16, "highest_NQR_line_MHz": 1.08}, "Ga": {"Vzz_1e21_V_per_m2": 2.82, "asymmetry": 0.13, "isotope": "69Ga", "quadrupole_coupling_size_MHz": 11.7, "highest_NQR_line_MHz": 5.85}, "Pu": {"Vzz_1e21_V_per_m2": null}, "Cl1": {"Vzz_1e21_V_per_m2": -5.03, "asymmetry": 0.45, "Vzz_axis": "at 89° to its shortest bond (to Pu)", "isotope": "35Cl", "quadrupole_coupling_size_MHz": 9.93, "highest_NQR_line_MHz": 5.13}, "Cl2": {"Vzz_1e21_V_per_m2": -5.99, "asymmetry": 0.06, "Vzz_axis": "at 87° to its shortest bond (to Pu)", "isotope": "35Cl", "quadrupole_coupling_size_MHz": 11.8, "highest_NQR_line_MHz": 5.92}, "Cl3": {"Vzz_1e21_V_per_m2": 5.07, "asymmetry": 0.32, "Vzz_axis": "at 14° to its shortest bond (to Pu)", "isotope": "35Cl", "quadrupole_coupling_size_MHz": 10.0, "highest_NQR_line_MHz": 5.09}}}, "structure": {"cell": {"a": 6.814, "b": 8.665, "c": 6.656, "beta": 93.15}, "sites": [["K", "1a", 0, 0, 0], ["Ga", "1b", 0, 0.5, 0], ["Pu", "2l", 0.5, 0.2523, 0.5], ["Cl", "2m", 0.2872, 0, 0.6353], ["Cl", "2n", 0.2851, 0.5, 0.6397], ["Cl", "4o", 0.2655, 0.2583, 0.165]], "relaxed_in": "r²SCAN+U (U = 1 eV on Pu)", "starting_structure": "a calculated one from the Alexandria database"}, "ground_state": {"method": "r²SCAN+U", "program": "dft", "energy_above_hull_meV_per_atom": 98, "magnetic_order": "antiferromagnetic"}, "notes_on_the_results": {"notes": ["In 10²¹ V/m², Vzz comes out as +34.9 (asymmetry 0.86) at Pu. That isn't given as a value, since the f shell may be partly filled, and this calculation can't be relied on for which of its orbitals are filled.", "By Löwdin's projections, Cl1's p orbital along the axis of Vzz holds 1.86 electrons, and the two across it 1.79 each on average; Cl2's p orbital along the axis of Vzz holds 1.86 electrons, and the two across it 1.76 each on average; Cl3's p orbital along the axis of Vzz holds 1.75 electrons, and the two across it 1.86 each on average. These counts move charge from anions to cations, so they compare only between sites with like neighbours, and to about 0.03 electron. In our tests an imbalance of under 0.2 electron followed the gradient poorly.", "Where the asymmetry is near 1, Vzz's sign and axis say little.", "The remaining notes are on the crystal's structure and ground state.", "The ground state's moments on plutonium are the spins alone, without the orbital moments that spin–orbit coupling brings. The real moments on plutonium, and their order, may be quite different, or they may vanish.", "The electrons with a U may settle in several states, and this is the lowest that a search found in this cell."]}, "run_times": {"this_property": ["r²SCAN+U single point with electric field gradients (24 atoms, 48 k-points, spin-polarised): 46 s on 16 vCPUs (Intel Xeon).", "r²SCAN+U single point (24 atoms, 48 k-points, spin-polarised): 56 s on 16 vCPUs (Intel Xeon).", "Together these used 27 vCPU-minutes."]}}